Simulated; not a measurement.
{"formula": "Mg8AgIn2", "space_group": "P4/mmm", "property": "electric field gradients and quadrupole couplings", "method": {"name": "r²SCAN", "program": "dft", "known_error": "In our tests on 74 crystals, 83 quadrupole couplings of various elements lay typically 10% from the measured ones, and within 25% four times in five, though small ones can be far off."}, "notes": ["The gradients are for atoms at rest. Vzz is the tensor's principal value of largest size. A coupling is the size of eQVzz/h, for the isotope's tabulated quadrupole moment Q (Stone, IAEA, INDC(NDS)-0833, 2021). A site's number counts its element's sites in the structure's order.", "Spin–orbit coupling is left out, which can move the gradients at and beside In. In our tests it moved some heavy elements' by next to nothing, and Bi's in Bi₂Se₃ by over half."], "caution": "Some of these results are doubtful; see the notes after them.", "structure": {"cell": {"a": 4.581, "c": 11.716}, "sites": [["Mg", "2e", 0, 0.5, 0.5], ["Mg", "2g", 0, 0, 0.3188], ["Mg", "4i", 0, 0.5, 0.1343], ["Ag", "1c", 0.5, 0.5, 0], ["In", "2h", 0.5, 0.5, 0.3155]], "relaxed_in": "r²SCAN", "starting_structure": "a calculated one from the Alexandria database"}, "values": {"sites": {"Mg1": {"Vzz_1e21_V_per_m2": -0.23, "asymmetry": 0.44, "isotope": "25Mg", "quadrupole_coupling_size_MHz": 1.12, "highest_NQR_line_MHz": 0.325}, "Mg2": {"Vzz_1e21_V_per_m2": -0.39, "asymmetry": 0.0, "isotope": "25Mg", "quadrupole_coupling_size_MHz": 1.86, "highest_NQR_line_MHz": 0.558}, "Mg3": {"Vzz_1e21_V_per_m2": -0.83, "asymmetry": 0.99, "isotope": "25Mg", "quadrupole_coupling_size_MHz": 3.98, "highest_NQR_line_MHz": 1.06}, "Ag": {"Vzz_1e21_V_per_m2": 4.65, "asymmetry": 0.0}, "In": {"Vzz_1e21_V_per_m2": 3.66, "asymmetry": 0.0, "Vzz_axis": "along c", "isotope": "115In", "quadrupole_coupling_size_MHz": 68.3, "highest_NQR_line_MHz": 11.4}}}, "ground_state": {"method": "r²SCAN", "program": "dft", "energy_above_hull_meV_per_atom": 47, "magnetic_order": "none"}, "notes_on_the_results": {"notes": ["By Löwdin's projections, In's p orbital along the axis of Vzz holds 1.17 electrons, and the two across it 1.25 each on average. These counts move charge from anions to cations, so they compare only between sites with like neighbours, and to about 0.03 electron. In our tests an imbalance of under 0.2 electron followed the gradient poorly.", "At Mg1, Mg2, Mg3 and Ag, a coarser mesh of k-points may change the gradient by up to a quarter, or by 0.04 × 10²¹ V/m² where it is small.", "Where the asymmetry is near 1, Vzz's sign and axis say little."]}, "run_times": {"this_property": ["r²SCAN single point with electric field gradients (11 atoms, 768 k-points): 9 s on 16 vCPUs (AMD EPYC).", "r²SCAN single point with electric field gradients (11 atoms, 384 k-points): 31 s on 4 vCPUs (AMD EPYC).", "r²SCAN single point (11 atoms, 384 k-points): 22 s on 4 vCPUs (AMD EPYC).", "Together these used 5.9 vCPU-minutes."]}}